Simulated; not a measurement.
{"formula": "TaNS", "space_group": "R-3m", "property": "effective masses", "method": {"name": "r²SCAN+rVV10 without spin–orbit coupling or phonons, as the bare bands' conductivity masses, averaged over each edge's carriers at 300 K", "program": "The DFT code and BoltzTraP2 26.3.1", "known_error": "In our tests against HSE06 with spin–orbit coupling, r²SCAN's mean masses were 8% off for the electrons of 12 semiconductors and 13% off for the holes of nine, which were mostly too light."}, "notes": ["A carrier's mass is the harmonic mean over directions.", "The distance to the next band is the least at one k-point, among the states within 0.1 eV of the edge.", "Spin–orbit coupling on its heavy atoms can change the masses markedly.", "Values are capped at 50 mₑ. A heavier mass is only rough, and the interpolation's noise can make it far too light.", "Coordinates of k are in the reciprocal axes of the conventional cell."], "caution": "The crystal's structure or ground state is in some doubt; see the notes after the results.", "structure": {"cell": {"a": 3.433, "c": 27.318}, "sites": [["Ta", "6c", 0, 0, 0.217], ["N", "6c", 0, 0, 0.1384], ["S", "6c", 0, 0, 0.391]], "relaxed_in": "r²SCAN+rVV10", "starting_structure": "a calculated one from the Alexandria database"}, "values": {"electron_mass_mₑ": 0.5, "electron_masses_by_direction_mₑ": {"in the ab plane": 0.33, "along c": "over 50"}, "electron_density_of_states_mass_mₑ": 2.0, "effective_density_of_conduction_states_at_300_K_per_cm3": 7.2e+19, "conduction_bottom_at": "zone-boundary point k = (0, 0, 1.5)", "distance_to_the_next_conduction_band_eV": 0.0, "hole_mass_mₑ": 1.1, "hole_masses_by_direction_mₑ": {"in the ab plane": 0.74, "along c": 8.0}, "hole_density_of_states_mass_mₑ": 3.2, "effective_density_of_valence_states_at_300_K_per_cm3": 1.4e+20, "valence_top_at": "zone-boundary point k = (0, 0, 1.5)", "distance_to_the_next_valence_band_eV": 0.0}, "ground_state": {"method": "r²SCAN+rVV10", "program": "dft", "energy_above_hull_meV_per_atom": 0, "magnetic_order": "none"}, "notes_on_the_results": {"notes": ["Electrons, whose edge lies at the zone-boundary point k = (0, 0, 1.5): 0.33 mₑ in the ab plane and 180 along c, with a harmonic mean of 0.50. Their density-of-states mass, with all bands and valleys, is 2.02 mₑ. Two bands meet at the edge, to within 5 meV.", "The remaining notes are on the crystal's structure and ground state.", "The crystal's relaxation moved far from the starting structure.", "At its size, the gap in r²SCAN+rVV10 is typically 20 to 40% too narrow, by our tests, and can be under half the real one."]}, "run_times": {"this_property": ["r²SCAN+rVV10 single point with band energies, 5 runs (6 atoms, 98 k-points): from 5 s (bands at 2 k-points) to 11 s (bands at 196 k-points) on 4 vCPUs (AMD EPYC), summing to 36 s.", "r²SCAN+rVV10 single point with band energies, 2 runs (6 atoms, 98 k-points, bands at 320 k-points): 5 to 7 s each on 16 vCPUs (AMD EPYC).", "BoltzTraP2, band interpolation and Boltzmann transport (6 atoms, 7 bands, 484 irreducible k-points): 49 s on 4 vCPUs (AMD EPYC).", "Together these used 8.9 vCPU-minutes."]}}